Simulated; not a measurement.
{"formula": "Y6AuS5", "space_group": "C2/m", "property": "Bader charges", "method": {"name": "r²SCAN, with Bader's analysis of the density", "program": "our DFT code", "known_error": "In our tests on over 100 crystals, our DFT code's and VASP's mean charges of an element differed by 0.01 e in the median, and by about 0.3 e at most, in perchlorates, where our DFT code's match a calculation with all the electrons."}, "notes": ["A Bader charge is not an oxidation state: in a salt it's usually smaller, and in an alloy it also counts how the atoms share the space.", "Our own script averages the atoms' charges, and gives any maximum of the density on a bond between two like atoms of a non-metal or metalloid to those atoms.", "Electrons between the atoms, as in an electride, count as an atom's unless the density has a maximum there.", "The values leave out spin–orbit coupling."], "values": {"mean_charges_e": {"Y": 1.76, "Au": -2.28, "S": -1.66}, "mean_basin_volumes_Å3": {"Y": 15.3, "Au": 34.8, "S": 27.5}}, "structure": {"cell": {"a": 6.866, "b": 11.893, "c": 6.857, "beta": 109.41}, "sites": [["Y", "4i", 0.2534, 0, 0.7479], ["Y", "8j", 0.2484, 0.3311, 0.7494], ["Au", "2a", 0, 0, 0], ["S", "2d", 0, 0.5, 0.5], ["S", "4g", 0, 0.3343, 0], ["S", "4h", 0, 0.1683, 0.5]], "relaxed_in": "r²SCAN", "starting_structure": "a calculated one from the Alexandria database"}, "ground_state": {"method": "r²SCAN", "program": "our DFT code", "energy_above_hull_meV_per_atom": 0, "magnetic_order": "none"}, "run_times": {"this_property": ["Our DFT code, r²SCAN single point with Bader charges (12 atoms, 7×7×7 k-mesh): 13 s on 16 vCPUs (AMD EPYC)."]}}